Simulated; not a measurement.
{"defect": "Ga in place of As (an antisite)", "place": "2.0 Å into the Al₀.₂₅Ga₀.₇₅As from interface 1, the (001) interface of GaAs under Al₀.₂₅Ga₀.₇₅As", "stack": "Al₀.₂₅Ga₀.₇₅As on GaAs(001)", "series": ["Ga on the As site of Al₀.₂₅Ga₀.₇₅As in a stack of Al₀.₂₅Ga₀.₇₅As on GaAs(001), by its depth at interface 1, the (001) interface of GaAs under Al₀.₂₅Ga₀.₇₅As"], "model": "The clean cell has 192 atoms and is 11.3 × 11.3 Å in the plane. It repeats 18 Å of GaAs and 16 Å of Al₀.₂₅Ga₀.₇₅As, with no vacuum. The cell is a coherent (001) superlattice of 18 Å of GaAs and 16 Å of Al₀.₂₅Ga₀.₇₅As, with GaAs's r²SCAN lattice constant in the plane (a = 5.668 Å). An alloy is ordered, so that each site's four neighbours have their sublattice's mean composition, and its band edges differ somewhat from a random one's. The alloy's cation planes are in turn pure Ga and half Al, so its nearest Al lies 3.5 Å from interface 1 and 0.7 Å from interface 2. It was built from the ideal lattices, and r²SCAN relaxed its atoms and its period.", "method": "Plane-wave PAW DFT in our DFT code, with waves that fade out about a cutoff of 510 eV and end at 561, the one k-point (¼, ¼, ¼) and 0.01 eV of Gaussian smearing. The meta-GGA r²SCAN and the screened hybrid HSE06 each relaxed all the atoms, at a fixed lattice. The learned potential PET-MAD, which knows no charge, relaxed 46 starts near this site and proposed 10 forms. Rough neutral single points, and then the relaxed states' orbitals, suggested which charges could be stable with the Fermi level between about -0.2 and 1.5 eV on HSE06's scale below. No charge past ±4 was tried, nor past ±2 in a cell that differs from the clean one only by an O atom or an added H. r²SCAN relaxed the likeliest forms, and some that were built by rule, with the charge +4, +3, +2, +1, 0, −1 or −2. In each charge that it held, it also relaxed any new form among the lowest two that another learned potential found from those forms and 32 or more distortions. That search had two rounds, whose starts and forms are counted together, repeats included. The second had more and other distortions, and handed up to twice as many forms to r²SCAN. HSE06 relaxed the lowest of them and further starts, with the charge +2, +1, 0, −1 or −2. Each charge's lowest state was then solved again, in every functional, with a free spin and a search for lower electronic states. A charge counts only if it stays at the defect. Its periodic images are removed by this study's own solution of Komsa and Pasquarello's model, with a Gaussian charge and a fitted dipole between layers of calculated permittivity, lined up at the far atoms. As a check, HSE06 relaxed each state again in a cell of twice the area, without that search. A layer's band edges are calculated apart, in the same functional on a k-mesh, and lined up by the potential at its inner atoms. They are the bulk material's, and lack a thin layer's confinement, though a monolayer's are those of the lone sheet. A crystal's have r²SCAN's shift from spin–orbit coupling, which nothing else has, and a glass's lie in the tails of its bands. No energy has vibrations or temperature.", "known_errors": "Against 10 measured levels of dangling bonds at Si and SiC under SiO₂, HSE06 was 0.58 eV off on average (28% of the gap). That failed our check, as it did no better between like cases than predicting no change. On Si its +1/0 levels were on average 0.31 eV too low (28%), and its 0/−1 levels 0.13 eV too high (12%). On SiC those of a C adatom over a second-layer C, which may not be the measured centre, were 2.01 eV too high (62%). Against 46 measured levels of main-group defects in bulk crystals, placed in the middle of such stacks' channels, HSE06 gave a value for 43, and was 0.13 eV off on average (7% of the gap). That missed our marks, but beat predicting no change between like cases. Against 24 measured levels of transition metals placed likewise, HSE06 was 0.18 eV off on average (13% of the gap). That passed our check. Against 7 measured valence offsets of heterojunctions, HSE06 was 0.12 eV off on average (23% of their size). That missed our marks, but beat predicting no change between like cases. HSE06's isotropic hyperfine couplings were a median of 22% from 9 measured ones. That missed our marks, but beat predicting no change between like cases. A 4×4 k-mesh moved r²SCAN's formation energies of seven defects by up to 0.03 eV (about 1%) in a stack on Si that is 12 Å wide, and a Si vacancy's by 0.18 eV (about 5%) in one of 11 Å. The search for forms had one round unless the method says two, and it can miss a lower one, above all in a glass. After one round, a harder search put some charge over 0.1 eV lower in r²SCAN in 18 of 70 random defects, by 0.55 eV on average (19% of those formation energies) and up to 1.3. After two, a third round did so in 8 of 50 others, by 0.47 eV on average (23% of those formation energies) and up to 1.0. A state with fewer than two unpaired electrons had our DFT code's light search for lower electronic states, and its standard one lowered none of 180 such states. In 139 defects, VASP's r²SCAN levels on the same structures differed by 0.02 eV on average (0.8% of the first layer's HSE06 gap).", "notes": ["A cell of twice the area moves HSE06's energy of charge +2 by +0.24 eV, +1 by +0.21 eV and 0 by +0.20 eV, so the values aren't converged to better than that.", "At a level outside the gap of GaAs, one of the two charges would in time give its carrier to those bands. It stays at the defect here, since this thin cell's gap is wider or its own atoms hold it."], "conventions": "Edges, levels and orbitals count from each functional's own valence edge of GaAs, where that layer comes nearest to the defect. A formation energy has the Fermi level there, and exchanges atoms with α-Ga and grey As. A solid element has its r²SCAN structure, with rVV10 for As, a dense k-mesh, and no spin unless it's Cr, Mn, Fe, Co or Ni. A hybrid's energy for a metal is a doubtful zero, as the program often warned there of an unstable state, and its search lowered Co and Ni by 0.1 to 0.3 eV an atom. Atoms keep their numbers in the clean stack. The near atoms' places count from the defect's centre, with z across the layers. Each is at its periodic image nearest that, so a bond may cross the cell's edge. An IAO charge is an atom's charge in our DFT code's intrinsic atomic orbitals. A distortion includes any shift of whole layers against each other, which so small a cell can exaggerate.", "the_site_in_the_clean_stack_in_HSE06": {"atoms": [{"atom": "As114", "bonds_angstrom": ["Al 2.451", "Ga 2.456", "Ga 2.456", "Ga 2.456"], "bond_angles_degrees": [109.3, 109.4, 109.4, 109.5, 109.6, 109.6], "iao_charge": -0.14}]}, "band_edges_eV": {"HSE06": {"GaAs": {"valence": 0.0, "conduction": 1.25}, "Al₀.₂₅Ga₀.₇₅As": {"valence": -0.14, "conduction": 1.43}}, "HISS": {"GaAs": {"valence": 0.0, "conduction": 1.62}, "Al₀.₂₅Ga₀.₇₅As": {"valence": -0.15, "conduction": 1.8}}, "TASK": {"GaAs": {"valence": 0.0, "conduction": 1.56}, "Al₀.₂₅Ga₀.₇₅As": {"valence": -0.16, "conduction": 1.76}}, "r²SCAN": {"GaAs": {"valence": 0.0, "conduction": 0.85}, "Al₀.₂₅Ga₀.₇₅As": {"valence": -0.14, "conduction": 1.06}}, "G₀W₀ from HSE06, in the bulk crystal, on HSE06's scale, with no like correction to the defect's levels": {"known_error": "G₀W₀'s edges aren't shown to be better than the hybrids'. It has no vertex terms or vibrations, its gap of Si is 1.41 eV, or 26% over the 1.12 measured at room temperature, and a start from r²SCAN made seven crystals' gaps 6 to 15% narrower.", "GaAs": {"valence": -0.58, "conduction": 0.91}, "Al₀.₂₅Ga₀.₇₅As": {"valence": -0.73, "conduction": 1.12}}}, "lowest held charges as the Fermi level rises through the gap of GaAs": {"HSE06": ["0", "−1", "−2"], "HISS": ["+1", "0", "−1", "−2"], "TASK": ["0", "−1", "−2"], "r²SCAN": ["0", "−1", "−2"]}, "charge_transition_levels": [{"charges": "+2/+1", "eV": {"HSE06": -0.24, "HISS": -0.2, "TASK": -0.41}, "against GaAs": {"under the valence edge": ["HSE06", "HISS", "TASK"]}, "in_HSE06": {"both_charges_can_be_the_lowest": true, "from the edges of GaAs, eV": {"over_valence": -0.24, "under_conduction": 1.49}, "from the edges of Al₀.₂₅Ga₀.₇₅As, eV": {"over_valence": -0.1, "under_conduction": 1.67}, "at the fixed atoms of charge +2": {"vertical_level_eV": -0.04, "relaxation_energy_eV": 0.2}, "eV in a cell of twice the area": -0.27}}, {"charges": "+1/0", "eV": {"HSE06": -0.03, "HISS": 0.07, "TASK": -0.17, "r²SCAN": -0.16}, "against GaAs": {"under the valence edge": ["HSE06", "TASK", "r²SCAN"], "in the gap": ["HISS"]}, "in_HSE06": {"both_charges_can_be_the_lowest": true, "mass_weighted_distortion_angstrom_root_u": 2.8, "from the edges of GaAs, eV": {"over_valence": -0.03, "under_conduction": 1.28}, "from the edges of Al₀.₂₅Ga₀.₇₅As, eV": {"over_valence": 0.11, "under_conduction": 1.46}, "at the fixed atoms of charge +1": {"vertical_level_eV": 0.19, "relaxation_energy_eV": 0.22}, "eV in a cell of twice the area": -0.03}}, {"charges": "0/−1", "eV": {"HSE06": 0.39, "HISS": 0.5, "TASK": 0.26, "r²SCAN": 0.19}, "against GaAs": {"in the gap": ["HSE06", "HISS", "TASK", "r²SCAN"]}, "in_HSE06": {"both_charges_can_be_the_lowest": true, "mass_weighted_distortion_angstrom_root_u": 2.6, "from the edges of GaAs, eV": {"over_valence": 0.39, "under_conduction": 0.86}, "from the edges of Al₀.₂₅Ga₀.₇₅As, eV": {"over_valence": 0.53, "under_conduction": 1.05}, "at the fixed atoms of charge 0": {"vertical_level_eV": 0.7, "relaxation_energy_eV": 0.31}, "at the fixed atoms of charge −1": {"vertical_level_eV": 0.19, "relaxation_energy_eV": 0.2}, "eV in a cell of twice the area": 0.29}}, {"charges": "−1/−2", "eV": {"HSE06": 0.86, "HISS": 1.04, "TASK": 0.84, "r²SCAN": 0.65}, "against GaAs": {"in the gap": ["HSE06", "HISS", "TASK", "r²SCAN"]}, "in_HSE06": {"both_charges_can_be_the_lowest": true, "mass_weighted_distortion_angstrom_root_u": 2.9, "from the edges of GaAs, eV": {"over_valence": 0.86, "under_conduction": 0.39}, "from the edges of Al₀.₂₅Ga₀.₇₅As, eV": {"over_valence": 0.99, "under_conduction": 0.58}, "at the fixed atoms of charge −1": {"vertical_level_eV": 1.13, "relaxation_energy_eV": 0.27}, "at the fixed atoms of charge −2": {"vertical_level_eV": 0.61, "relaxation_energy_eV": 0.24}, "eV in a cell of twice the area": 0.76}}], "U = E(q+1) + E(q−1) − 2E(q), in eV, by q": {"+1": {"HSE06": 0.21, "HISS": 0.28, "TASK": 0.24}, "0": {"HSE06": 0.42, "HISS": 0.42, "TASK": 0.43, "r²SCAN": 0.34}, "−1": {"HSE06": 0.47, "HISS": 0.55, "TASK": 0.57, "r²SCAN": 0.46}}, "charge_states": [{"charge": "+2", "formation_energy_eV": {"HSE06": 3.06, "HISS": 3.14}, "in_HSE06": {"net_spin_moment_mu_B": 0, "atoms": [{"atom": "Ga193", "bonds_angstrom": {"Ga109": 2.434, "Ga106": 2.446}, "bond_angles_degrees": [127.0], "iao_charge": 0.06}], "new_bonds_angstrom": {"Ga106–Ga193": 2.45, "Ga109–Ga193": 2.43}, "largest_move_of_a_host_atom_angstrom": {"within 5 Å": 0.37, "beyond": 0.06}, "localised_orbitals": [{"eV": -0.01, "spin": "both", "filling": 0.0, "share_on_the_near_atoms": 0.68, "largest_shares": {"Ga193": 0.23, "Al121": 0.1, "Ga126": 0.05, "Ga106": 0.04}}, {"eV": 0.36, "spin": "both", "filling": 0.0, "share_on_the_near_atoms": 0.76, "largest_shares": {"Ga193": 0.25, "Ga126": 0.15, "Al121": 0.08, "As118": 0.06}}], "included_correction_for_periodic_images_eV": 0.1, "near_atoms_angstrom": {"Ga193": [-0.13, 0.14, -0.12], "Ga106": [-1.66, -1.43, -1.2], "Ga109": [1.43, 1.66, -1.21], "Ga126": [1.5, -1.52, 1.82], "Al121": [-1.71, 1.7, 1.78], "As98": [-0.13, -2.71, -2.66], "As102": [2.72, 0.14, -2.67], "As118": [2.72, -2.72, 0.11], "As104": [-2.94, 0.1, -2.67], "As97": [-0.09, 2.95, -2.68], "As134": [2.74, 0.16, 3.02], "As130": [-0.17, -2.75, 3.02], "As117": [2.8, 3.03, 0.19], "As120": [-3.04, -2.81, 0.2], "As119": [-2.94, 2.94, 0.11], "As129": [-0.07, 2.95, 3.01], "As136": [-2.96, 0.06, 3.02]}}, "change of HSE06's formation energy in a cell of twice the area, eV": 0.24}, {"charge": "+1", "formation_energy_eV": {"HSE06": 2.82, "HISS": 2.94, "r²SCAN": 2.74}, "in_HSE06": {"net_spin_moment_mu_B": 1, "atoms": [{"atom": "Ga193", "bonds_angstrom": {"Ga109": 2.422, "Ga106": 2.43, "Ga126": 2.578}, "bond_angles_degrees": [113.1, 113.7, 120.6], "iao_charge": -0.06}], "new_bonds_angstrom": {"Ga106–Ga193": 2.43, "Ga109–Ga193": 2.42, "Ga126–Ga193": 2.58}, "largest_move_of_a_host_atom_angstrom": {"within 5 Å": 0.31, "beyond": 0.05}, "hirshfeld_spins": {"Ga193": 0.23, "Ga126": 0.17, "Ga106": 0.05, "As134": 0.05}, "hyperfine_couplings_MHz": [{"atom": "Ga126", "isotope": "Ga-69", "isotropic": 192.3, "principal_values": [135.0, 135.3, 306.7]}, {"atom": "Ga193", "isotope": "Ga-69", "isotropic": -85.9, "principal_values": [-169.4, -166.2, 78.0]}, {"atom": "Ga106", "isotope": "Ga-69", "isotropic": 38.2, "principal_values": [20.5, 23.1, 71.0]}, {"atom": "As134", "isotope": "As-75", "isotropic": 21.4, "principal_values": [2.7, 5.7, 55.8]}], "localised_orbitals": [{"eV": 0.18, "spin": "down", "filling": 0.0, "share_on_the_near_atoms": 0.7, "largest_shares": {"Ga193": 0.2, "Ga126": 0.14, "Ga106": 0.05, "Ga109": 0.04}}, {"eV": 0.49, "spin": "up", "filling": 0.0, "share_on_the_near_atoms": 0.74, "largest_shares": {"Ga193": 0.24, "Al121": 0.2, "As119": 0.05, "As118": 0.04}}, {"eV": 0.6, "spin": "down", "filling": 0.0, "share_on_the_near_atoms": 0.75, "largest_shares": {"Ga193": 0.24, "Al121": 0.2, "As118": 0.05, "As119": 0.05}}], "included_correction_for_periodic_images_eV": 0.03, "near_atoms_angstrom": {"Ga193": [0.02, -0.01, -0.03], "Ga109": [1.35, 1.63, -1.21], "Ga106": [-1.63, -1.35, -1.2], "Ga126": [1.34, -1.35, 1.73], "Al121": [-1.71, 1.7, 1.77], "As98": [-0.14, -2.71, -2.66], "As102": [2.71, 0.15, -2.67], "As118": [2.7, -2.7, 0.15], "As104": [-2.96, 0.1, -2.68], "As97": [-0.1, 2.97, -2.69], "As117": [2.78, 3.01, 0.17], "As120": [-3.01, -2.78, 0.18], "As134": [2.76, 0.13, 3.04], "As130": [-0.14, -2.76, 3.04], "As119": [-2.94, 2.94, 0.11], "As129": [-0.06, 2.95, 3.01], "As136": [-2.95, 0.06, 3.01]}}, "change of HSE06's formation energy in a cell of twice the area, eV": 0.21}, {"charge": "0", "formation_energy_eV": {"HSE06": 2.79, "HISS": 3.01, "r²SCAN": 2.58}, "in_HSE06": {"net_spin_moment_mu_B": 0, "atoms": [{"atom": "Ga193", "bonds_angstrom": {"Ga109": 2.391, "Ga106": 2.391, "Ga126": 2.446}, "bond_angles_degrees": [115.9, 116.2, 116.2], "iao_charge": -0.18}], "new_bonds_angstrom": {"Ga106–Ga193": 2.39, "Ga109–Ga193": 2.39, "Ga126–Ga193": 2.45}, "largest_move_of_a_host_atom_angstrom": {"within 5 Å": 0.21, "beyond": 0.06}, "localised_orbitals": [{"eV": 0.72, "spin": "both", "filling": 0.0, "share_on_the_near_atoms": 0.75, "largest_shares": {"Ga193": 0.22, "Al121": 0.2, "As118": 0.06, "As119": 0.06}}], "included_correction_for_periodic_images_eV": -0.01, "near_atoms_angstrom": {"Ga193": [0.0, 0.0, 0.0], "Ga109": [1.27, 1.6, -1.25], "Ga106": [-1.6, -1.27, -1.25], "Ga126": [1.21, -1.21, 1.75], "Al121": [-1.61, 1.61, 1.76], "As118": [2.65, -2.65, 0.2], "As98": [-0.15, -2.71, -2.68], "As102": [2.71, 0.15, -2.68], "As97": [-0.1, 2.99, -2.72], "As104": [-2.99, 0.1, -2.72], "As117": [2.75, 2.97, 0.15], "As120": [-2.97, -2.75, 0.15], "As119": [-2.9, 2.9, 0.12], "As130": [-0.12, -2.78, 3.06], "As134": [2.78, 0.12, 3.06], "As129": [-0.05, 2.95, 3.02], "As136": [-2.95, 0.05, 3.02]}}, "change of HSE06's formation energy in a cell of twice the area, eV": 0.2}, {"charge": "−1", "formation_energy_eV": {"HSE06": 3.18, "HISS": 3.51, "r²SCAN": 2.77}, "in_HSE06": {"net_spin_moment_mu_B": 1, "atoms": [{"atom": "Ga193", "bonds_angstrom": {"Ga106": 2.387, "Ga109": 2.388, "Ga126": 2.415, "Al121": 2.559}, "bond_angles_degrees": [103.9, 107.2, 107.2, 111.7, 113.1, 113.1], "iao_charge": -0.33}], "new_bonds_angstrom": {"Ga106–Ga193": 2.39, "Ga109–Ga193": 2.39, "Al121–Ga193": 2.56, "Ga126–Ga193": 2.42}, "largest_move_of_a_host_atom_angstrom": {"within 5 Å": 0.11, "beyond": 0.04}, "hirshfeld_spins": {"Ga193": 0.27, "Al121": 0.21, "As118": 0.07, "Ga126": 0.06}, "hyperfine_couplings_MHz": [{"atom": "Al121", "isotope": "Al-27", "isotropic": 206.6, "principal_values": [177.0, 177.9, 264.9]}, {"atom": "Ga126", "isotope": "Ga-69", "isotropic": 158.1, "principal_values": [136.9, 140.9, 196.4]}, {"atom": "Ga193", "isotope": "Ga-69", "isotropic": -64.6, "principal_values": [-154.6, -154.3, 115.2]}, {"atom": "As118", "isotope": "As-75", "isotropic": 58.2, "principal_values": [31.2, 32.4, 110.9]}], "localised_orbitals": [{"eV": 0.14, "spin": "down", "filling": 1.0, "share_on_the_near_atoms": 0.65, "largest_shares": {"Ga193": 0.17, "Ga126": 0.11, "Ga106": 0.05, "Ga109": 0.05}}, {"eV": 0.21, "spin": "up", "filling": 1.0, "share_on_the_near_atoms": 0.63, "largest_shares": {"Ga193": 0.16, "Al121": 0.11, "As118": 0.07, "Ga126": 0.07}}, {"eV": 1.11, "spin": "down", "filling": 0.0, "share_on_the_near_atoms": 0.76, "largest_shares": {"Ga193": 0.23, "Al121": 0.2, "Ga126": 0.06, "As118": 0.06}}], "included_correction_for_periodic_images_eV": 0.02, "near_atoms_angstrom": {"Ga193": [-0.07, 0.07, 0.12], "Ga109": [1.25, 1.54, -1.22], "Ga106": [-1.54, -1.25, -1.22], "Ga126": [1.24, -1.24, 1.66], "Al121": [-1.53, 1.53, 1.63], "As102": [2.72, 0.15, -2.67], "As98": [-0.15, -2.72, -2.67], "As118": [2.69, -2.69, 0.2], "As97": [-0.1, 2.98, -2.7], "As104": [-2.98, 0.1, -2.7], "As120": [-2.96, -2.74, 0.15], "As117": [2.74, 2.96, 0.15], "As130": [-0.1, -2.76, 3.04], "As134": [2.77, 0.1, 3.04], "As119": [-2.93, 2.93, 0.16], "As136": [-2.95, 0.09, 3.02], "As129": [-0.09, 2.95, 3.02]}}, "change of HSE06's formation energy in a cell of twice the area, eV": 0.11}, {"charge": "−2", "formation_energy_eV": {"HSE06": 4.04, "HISS": 4.55, "r²SCAN": 3.42}, "in_HSE06": {"net_spin_moment_mu_B": 0, "atoms": [{"atom": "Ga193", "bonds_angstrom": {"Ga126": 2.368, "Ga106": 2.374, "Ga109": 2.374, "Al121": 2.389}, "bond_angles_degrees": [106.9, 108.2, 108.3, 110.4, 110.5, 112.3], "iao_charge": -0.48}], "new_bonds_angstrom": {"Ga106–Ga193": 2.37, "Ga109–Ga193": 2.37, "Al121–Ga193": 2.39, "Ga126–Ga193": 2.37}, "largest_move_of_a_host_atom_angstrom": {"within 5 Å": 0.11, "beyond": 0.04}, "localised_orbitals": [{"eV": 0.43, "spin": "both", "filling": 1.0, "share_on_the_near_atoms": 0.68, "largest_shares": {"Ga193": 0.18, "Ga126": 0.1, "Ga106": 0.07, "Ga109": 0.06}}, {"eV": 0.65, "spin": "both", "filling": 1.0, "share_on_the_near_atoms": 0.72, "largest_shares": {"Ga193": 0.2, "Al121": 0.15, "Ga126": 0.08, "As118": 0.07}}], "included_correction_for_periodic_images_eV": 0.12, "near_atoms_angstrom": {"Ga193": [-0.14, 0.14, 0.22], "Ga109": [1.24, 1.46, -1.19], "Ga106": [-1.46, -1.24, -1.19], "Ga126": [1.26, -1.26, 1.53], "Al121": [-1.53, 1.53, 1.57], "As102": [2.74, 0.13, -2.67], "As98": [-0.13, -2.74, -2.67], "As118": [2.74, -2.74, 0.19], "As97": [-0.09, 2.95, -2.67], "As104": [-2.96, 0.09, -2.67], "As120": [-2.94, -2.72, 0.15], "As117": [2.72, 2.94, 0.15], "As130": [-0.09, -2.74, 3.01], "As134": [2.74, 0.09, 3.01], "As119": [-2.97, 2.97, 0.19], "As136": [-2.97, 0.14, 3.03], "As129": [-0.14, 2.97, 3.03]}}, "change of HSE06's formation energy in a cell of twice the area, eV": 0.02}], "charges_tried_and_not_held": {"r²SCAN": {"+4": "a hole lay in the stack's own filled states, wholly or in part", "+3": "a hole lay in the stack's own filled states, wholly or in part", "+2": "a hole lay in the stack's own filled states, wholly or in part"}}, "agreement_of_the_functionals": {"formation_energies_of_one_sign": "5 of 5"}, "run_times": ["r²SCAN relaxation in our DFT code (192 atoms): 116 s on 16 vCPUs (AMD EPYC).", "search of the defect's forms with the learned potential PET-MAD, 2 runs (192 atoms): 62 to 93 s each on 16 vCPUs (Intel Xeon).", "r²SCAN single point with a search for lower states in our DFT code (192 atoms): 127 s on 32 vCPUs (AMD EPYC).", "r²SCAN rough single points on the proposed forms in our DFT code, 2 runs (192 atoms): 73 to 318 s each on 16 vCPUs (AMD EPYC 9755).", "r²SCAN relaxation in our DFT code, 31 runs (192 atoms): 12 to 45 s each on one H100.", "relaxations with a learned potential, and not DFT, 8 runs (192 atoms): 5 to 13 s each on one shared H100.", "r²SCAN single point with a search for lower states in our DFT code, 4 runs (192 atoms): 16 to 26 s each on one H100.", "HSE06 relaxation in our DFT code (192 atoms): 215 s on 32 vCPUs (AMD EPYC).", "HSE06 single point with a search for lower states in our DFT code, 12 runs (192 atoms): 54 to 257 s each on one H100.", "HSE06 relaxation in our DFT code, 10 runs (192 to 384 atoms): 18 to 134 s each on one H100.", "HISS single point with a search for lower states in our DFT code, 6 runs (192 atoms): 69 to 82 s each on one H100.", "TASK single point with a search for lower states in our DFT code, 5 runs (192 atoms): 16 to 25 s each on one H100.", "TASK single point with a search for lower states in our DFT code (192 atoms): 129 s on 32 vCPUs (AMD EPYC).", "HSE06 relaxation in our DFT code (384 atoms): 46 s on one H200."]}